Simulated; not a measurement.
{"formula": "K2PbCl2F2", "space_group": "I4/mmm", "property": "refractive index and optical absorption", "method": {"name": "r²SCAN+rVV10 by independent particles, moved to HSE06's gap, without excitons, local fields, phonons or spin–orbit coupling", "program": "dft", "known_error": "In our tests on 54 crystals with direct gaps over 1.2 eV, it missed the refractive index measured below the gap by 3% on average, while Abbe numbers were about a quarter too high, and absorption near the edge was often only half the measured."}, "notes": ["If p, d or f levels of Pb form a band edge, spin–orbit coupling mixes them, which can shrink the spread between polarisations.", "The onsets share the error of HSE06's gap. In our tests on ten halides of Tl or Pb, HSE06 without spin–orbit coupling missed the measured gap by 0.3 eV on average, either way.", "In our tests on five halides of Tl or Pb, HSE06's gap with the coupling was 0.4 to 1.0 eV narrower than the measured one.", "Coordinates of k are in the reciprocal axes of the conventional cell.", "The remaining notes are on the crystal's structure and ground state.", "Without spin–orbit coupling, the gap in r²SCAN+rVV10 of a halide of Tl or Pb is typically about 10% too narrow.", "With spin–orbit coupling a gap in r²SCAN+rVV10 is usually too narrow, so it needn't be nearer the real one than the gap without."], "caution": "Some of these results are doubtful; see the notes after them.", "structure": {"cell": {"a": 4.716, "c": 16.281}, "sites": [["K", "4e", 0, 0, 0.3646], ["Pb", "2a", 0, 0, 0], ["Cl", "4e", 0, 0, 0.1758], ["F", "4c", 0, 0.5, 0]], "relaxed_in": "r²SCAN+rVV10", "starting_structure": "a calculated one from the Alexandria database"}, "values": {"refractive_index_at_long_wavelengths": 1.68, "electronic_permittivity": 2.81, "refractive_index_at_589_nm": 1.71, "refractive_index_at_589_nm_by_polarisation": {"across c": 1.67, "along c": 1.79}, "birefringence_at_long_wavelengths": 0.106, "birefringence_at_589_nm": 0.117, "abbe_number": 26, "onset_of_direct_absorption_at_1_per_μm_eV": 4.37, "onset_above_band_gap_eV": 0.0, "onset_of_direct_absorption_at_10_per_μm_eV": 4.82, "direct_absorption_at_589_nm_per_μm": 0, "efficiency_of_an_ideal_solar_cell_0.5_μm_thick_by_direct_absorption_percent": 0.0}, "ground_state": {"method": "r²SCAN+rVV10", "program": "dft", "energy_above_hull_meV_per_atom": 91, "magnetic_order": "none"}, "notes_on_the_results": {"notes": ["Every transition is moved up by 0.66 eV, which makes the least direct gap 4.37 eV, as in HSE06. That is also its band gap.", "The transition across r²SCAN+rVV10's least direct gap, at the zone-boundary point k = (0.5, 0.5, 0), is allowed: its Kane energy 2|p|²/m is 2.24 eV, as a mean over polarisations (3.4 across c and 0.00 along c).", "Some polarisation reaches 1 per μm at 4.37 eV, and at 5.16 eV all of them do, a spread of 0.79 eV. By axis, it is first reached at 4.37 eV across c and 5.16 eV along c.", "Up to 11 eV, the mean ε₂, smoothed by 0.1 eV, has 5 peaks, of which the lowest in energy and the most prominent are 1.7 at 5.5 eV, 4.0 at 6.4 eV, 2.3 at 7.5 eV and 2.9 at 9.5 eV.", "Spin–orbit coupling, which is left out, narrows the least direct gap by 0.93 eV, and may move the onsets by as much."]}, "run_times": {"this_property": ["HSE06 single point with band energies (7 atoms, 32 k-points, bands at 2 k-points): 9 s on 16 vCPUs (Intel Xeon).", "r²SCAN+rVV10 single point with independent-particle optics (7 atoms, 100 k-points, 50-point k-mesh for the optics, 64 bands, k·p interpolation between the k-points): 28 s on 4 vCPUs (Intel Xeon).", "r²SCAN+rVV10 single point with independent-particle optics (7 atoms, 100 k-points, 1 k-point for the optics, 17 empty bands): 16 s on 4 vCPUs (Intel Xeon).", "Together these used 5.3 vCPU-minutes."]}}